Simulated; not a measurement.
{"formula": "ZnCrP2O7", "space_group": "P2_1/c", "property": "effective masses", "method": {"name": "r²SCAN+U without spin–orbit coupling or phonons, as the bare bands' conductivity masses, averaged over each edge's carriers at 300 K", "program": "The DFT code and BoltzTraP2 26.3.1"}, "notes": ["A carrier's mass is the harmonic mean over directions.", "The distance to the next band is the least at one k-point, among the states within 0.1 eV of the edge.", "The moments are held in their order, which a real crystal may have lost at 300 K. Another order, even of nearly the same energy, can halve or double a heavy mass.", "Values are capped at 50 mₑ. A heavier mass is only rough, and the interpolation's noise can make it far too light.", "These masses can depend strongly on the U, and with the same U two codes differed by a quarter in one of our tests. Real carriers in such a crystal may hop as small polarons, which are left out.", "Coordinates of k are in the reciprocal axes of the conventional cell.", "The remaining notes are on the crystal's structure and ground state.", "In our tests on oxides, the gap in r²SCAN with a U missed measured ones by 0.5 eV on average, and was about as often too wide as too narrow.", "r²SCAN+U can choose the wrong magnetic order, or give one to a crystal that really has none."], "caution": "Some of these results are doubtful; see the notes after them.", "structure": {"cell": {"a": 7.026, "b": 8.318, "c": 9.218, "beta": 109.81}, "sites": [["Zn", "4e", 0.1887, 0.0658, 0.3134], ["Cr", "4e", 0.2604, 0.062, 0.8886], ["P", "4e", 0.0403, 0.7277, 0.9735], ["P", "4e", 0.431, 0.7435, 0.2515], ["O", "4e", 0.0035, 0.0883, 0.6374], ["O", "4e", 0.0472, 0.611, 0.3939], ["O", "4e", 0.1124, 0.2424, 0.4409], ["O", "4e", 0.2557, 0.6898, 0.095], ["O", "4e", 0.3795, 0.5963, 0.8022], ["O", "4e", 0.3801, 0.2504, 0.2964], ["O", "4e", 0.4492, 0.6099, 0.3675]], "relaxed_in": "r²SCAN+U (U = 1 eV on Cr)", "starting_structure": "a calculated one from the Materials Project"}, "values": {"electron_mass_mₑ": 18, "electron_masses_by_direction_mₑ": {"along b": 7.1, "along a": 44, "normal to the ab plane": "over 50"}, "electron_density_of_states_mass_mₑ": 14, "effective_density_of_conduction_states_at_300_K_per_cm3": 1.3e+21, "conduction_bottom_at": "zone-boundary point k = (0.5, 0, −0.5)", "distance_to_the_next_conduction_band_of_its_spin_eV": 0.0, "hole_mass_mₑ": 17, "hole_masses_by_direction_mₑ": {"along [101]": 7.4, "along b": 35, "at 16° from [10−1]": "over 50"}, "hole_density_of_states_mass_mₑ": 17, "effective_density_of_valence_states_at_300_K_per_cm3": 1.7e+21, "valence_top_at": "near k = (0.2, 0, 0.2)", "distance_to_the_next_valence_band_of_its_spin_eV": 0.0}, "ground_state": {"method": "r²SCAN+U", "program": "dft", "energy_above_hull_meV_per_atom": 40, "magnetic_order": "antiferromagnetic", "kind_of_order_is_decided_in_this_method": false}, "notes_on_the_results": {"notes": ["Electrons, whose edge lies at the zone-boundary point k = (0.5, 0, −0.5): 7.07 mₑ along b, 43.9 along a and 300 normal to the ab plane, with a harmonic mean of 17.9. Their density-of-states mass, with all bands and valleys, is 14.2 mₑ. At the edge's own wavevector, the next band of its spin lies 0.29 eV higher. Among the states within 0.1 eV of the edge, that vertical distance falls to zero.", "Holes, whose edge lies at a point near k = (0.2, 0, 0.2): 7.41 mₑ along [101], 34.6 along b and 97 at 16° from [10−1], with a harmonic mean of 17.2. Their density-of-states mass, with all bands and valleys, is 16.9 mₑ. At the edge's own wavevector, the next band of its spin lies 0.06 eV lower. Among the states within 0.1 eV of the edge, that vertical distance falls to zero.", "HSE06 puts the conduction bottom at Γ, so the electrons' masses may differ from these.", "The gap of these bands, 2.18 eV, is well under HSE06's, 3.84, but HSE06 can overstate the gaps of such compounds, so either may be the nearer.", "The remaining notes are on the crystal's structure and ground state.", "Another structure of this formula, one from the Materials Project in space group P-1, lies 13 meV per atom below the crystal.", "The magnetic order is undecided, since the lowest states are too close to rank with confidence."], "on_the_method": {"known_error": "We have no test on magnets or on bands as narrow as its electrons' and holes', whose masses depend strongly on the functional and the U, and whose real carriers often hop as small polarons."}}, "run_times": {"this_property": ["r²SCAN+U single point with band energies, 6 runs (44 atoms, 72 k-points, spin-polarised): from 64 s (bands at 2 k-points) to 8.3 min (bands at 320 k-points) on 16 vCPUs (AMD EPYC), summing to 30 min.", "BoltzTraP2, band interpolation and Boltzmann transport (44 atoms, 10 bands, 479 irreducible k-points): 6 s on 4 vCPUs (AMD EPYC).", "Together these used 7.9 vCPU-hours."]}}